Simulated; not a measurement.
{"step": "HCHO* → HCO* + H*", "face": "IrSi(011)", "about": "Part of a network of reactions for the thermal atomic layer deposition of IrSi on itself. The slab was cut from the crystal at rev-vdW-DF2's lattice (a = 5.556, b = 3.295, c = 6.265 Å), and is 7.4 Å thick, with its lowest 50% of atoms held and Si outermost. In rev-vdW-DF2 it had the lowest surface energy, by only 1 to 3%, of 38 endings of 9 low-index faces that aren't polar, each in its smallest cell, at chemical potentials midway between those of the film's equilibria with its two neighbouring solids. In rev-vdW-DF2's tests of this slab with Cl, CO and an adatom, a finer k-mesh than the energies' moved an energy of adsorption by up to 0.03 eV (1.6%), and more held layers by 0.07 eV (4.1%), where the percentages are of those energies' mean size.", "method": "Plane-wave PAW DFT in our DFT code. rev-vdW-DF2 made the structures and vibrations, from starts that learned potentials proposed, and r²SCAN+rVV10, optB88-vdW and RPBE are single points on those structures. optB88-vdW is close kin to rev-vdW-DF2, so their agreement shows little, and RPBE has no dispersion, so it binds large fragments too weakly. A star marks what is adsorbed. Each fragment is alone in its cell on a clean face, where a film that grows is crowded and rough. Energies are electronic, with no zero-point energy unless they say so. The slab is Ir48Si48, with its lowest 48 atoms held, in a cell of 1.57 nm² by 22.5 Å, with a dipole correction. Its k-mesh is 2×2 shifted for structures and 2×2 shifted for energies, which are extrapolated from a Gaussian smearing of 0.2 eV. Each energy had a search for lower electronic states. rev-vdW-DF2's also tested for a magnet, and the other methods have spin only where it found one. Wavenumbers are with the slab held still, so by the reduced mass the stretch of a bond to one of its atoms is too low, by up to about half where that atom is much the lighter. Reactants and products are each at their lowest found, and apart, from runs that aren't among those timed here. Free molecules and solids were relaxed in rev-vdW-DF2 too, in cells and meshes of their own, and each method has one cutoff for them and the slab. Atoms count as bonded within 1.22 times the sum of their covalent radii plus 0.1 Å, and hollows of different stacking aren't told apart.", "search": "The learned potential PET-MAD began 18 scans and 40 guesses with the bonds half made, and refined the lowest, which it also tried at 24 other places. Another learned potential climbed from 32 copies of the lowest tops. DFT tried 3 of the lowest paths, and a lower one may exist. Moves between sites and conformers are taken to be faster than the step. One calculator jumped between all these structures, which is the likely cause of any warning on its trajectory's energy.", "known_errors": ["Against 15 barriers of small molecules on Ru, Rh, Ir and NiAl, derived from measurements (three are those of functionals that match molecular beams, one of them RPBE), the mean absolute error was 0.41 eV (46% of the mean size) in rev-vdW-DF2, 0.50 (55%) in r²SCAN+rVV10, 0.35 (39%) in optB88-vdW and 0.16 (18%) in RPBE. On average rev-vdW-DF2 put the 7 from the gas 0.56 eV (77%) too low, the 5 splittings on the surface 0.29 eV (31%) too low and the 3 recombinations 0.28 eV (22%) too high. In rev-vdW-DF2, 29 differences between them of over 0.2 eV (0.87 on average) were 58% off, and 86% had the right sign. So rev-vdW-DF2 missed our pass mark (0.2 eV and 25%, with differences under 50% off and 85% right in sign). RPBE met it. Trends between faces are barely tested. No measured case had a halogen, a precursor or a large ligand, or was on Mo or a silicide.", "A random 162 steps were searched again on PET-MAD alone, about three times as hard and from another seed. In rev-vdW-DF2 its top was over 0.1 eV lower (about 14% of a typical barrier) in 24, and that much higher in 11. Only 10 of the lower ones were converged saddles that lead to the products, and those were at most 0.5 eV lower.", "As a test of the program alone, VASP made r²SCAN+rVV10 single points on the same structures for 1099 steps of smaller fragments without spin. Its barriers differed from our DFT code's by a mean 0.004 eV (0.6% of their mean size), and by at most 0.03."], "outcome": "The top is a saddle that was converged on DFT's forces, with a negative curvature along its mode. DFT relaxations from its two sides gave the structures before and after it. Those could stop at 0.05 eV/Å, so either may be a shelf and no true minimum.", "top_above_the_reactants_eV": {"rev-vdW-DF2": 0.67, "r²SCAN+rVV10": 0.73, "optB88-vdW": 0.72, "RPBE": 0.71, "range": "0.06 eV, 8% of their mean size (0.06 eV without RPBE)"}, "top_above_the_free_molecule_eV": {"rev-vdW-DF2": -1.17, "r²SCAN+rVV10": -1.44, "optB88-vdW": -1.07, "RPBE": -0.47, "range": "0.97 eV, 93% of their mean size (0.37 eV without RPBE)", "signs": "agree"}, "reaction_energy_eV": {"rev-vdW-DF2": 0.12, "r²SCAN+rVV10": 0.04, "optB88-vdW": 0.21, "RPBE": 0.15, "range": "0.17 eV, 131% of their mean size (0.17 eV without RPBE)", "signs": "agree"}, "rates": {"about": "By transition-state theory, at kT/h over the highest in free energy of the top and the two sides, with no tunnelling, diffusion or count of equivalent paths. Where two fragments meet, a constant is per site, and is to be multiplied by both coverages. The adsorbate's atoms vibrate harmonically on a rigid slab, with imaginary modes and those under 50 cm⁻¹ raised to that, which understates the entropy of what is loosely bound.", "°C": [200, 300, 400], "forward": {"rev-vdW-DF2_zero_point_change_to_the_top_eV": -0.14, "rev-vdW-DF2_prefactor_over_the_top_at_300_°C_per_s": "5.3e+12", "log10_rate_constant_per_s": {"rev-vdW-DF2": [7.1, 8.1, 8.9], "r²SCAN+rVV10": [6.4, 7.6, 8.4], "optB88-vdW": [6.6, 7.7, 8.5], "RPBE": [6.7, 7.8, 8.6], "range": [0.7, 0.5, 0.5], "range_without_RPBE": [0.7, 0.5, 0.5]}}, "backward": {"rev-vdW-DF2_zero_point_change_to_the_top_eV": -0.03, "rev-vdW-DF2_prefactor_over_the_top_at_300_°C_per_s": "5.3e+12", "log10_rate_constant_per_s": {"rev-vdW-DF2": [7.2, 8.2, 8.9], "r²SCAN+rVV10": [5.8, 7.0, 7.9], "optB88-vdW": [7.6, 8.5, 9.2], "RPBE": [7.1, 8.1, 8.8], "range": [1.8, 1.5, 1.3], "range_without_RPBE": [1.8, 1.5, 1.3]}}, "from_the_gas": {"about": "Of an ideal gas that is trapped at every collision, and then either leaves or takes this step, on 15 sites a nm².", "collisions_per_site_and_s_at_10_Pa": [15000.0, 13000.0, 12000.0], "log10_chance_per_collision": {"rev-vdW-DF2": [0.0, 0.0, 0.0], "r²SCAN+rVV10": [0.0, 0.0, 0.0], "optB88-vdW": [0.0, 0.0, 0.0], "RPBE": [-0.1, -0.3, -0.7], "range": [0.1, 0.3, 0.7], "range_without_RPBE": [0.0, 0.0, 0.0]}}}, "in_rev-vdW-DF2": {"apart": {"HCHO*": "C to 1 Ir and 1 Si; O to 1 Si", "HCO*": "C to 1 Ir and 1 Si; O to 1 Si", "H*": "H to 1 Ir"}, "along_the_path": {"before": {"eV_against_the_top_on_the_structures_mesh": -0.67, "parting_C1–H2_Å": 1.1, "bonded": "C to 1 Ir and 1 Si; O to 1 Si"}, "top": {"eV_against_the_top_on_the_structures_mesh": 0.0, "parting_C1–H2_Å": 1.72, "bonded": "C to 1 Ir and 1 Si; H to 1 Ir; O to 1 Si"}, "after": {"eV_against_the_top_on_the_structures_mesh": -0.05, "parting_C1–H2_Å": 2.21, "bonded": "C to 1 Ir and 1 Si; H to 1 Ir; O to 1 Si"}}, "at_the_top": {"bonds_to_the_slab_Å": {"C1–Ir(s)": [2.01], "C1–Si(s)": [2.38], "H2–Ir(s)": [1.68], "O4–Si(s)": [1.78]}, "own_bonds_Å": {"C1–H3": 1.1, "C1–O4": 1.33}, "bader_charge_e": -0.77, "bader_charges_e": {"C1": 0.52, "H2": -0.1, "H3": 0.09, "O4": -1.27}, "work_function_eV": {"clean": 4.95, "with_it": 4.9}, "d_band_centre_of_the_bonded_atoms_when_clean_eV": -2.11, "largest_move_of_a_slab_atom_Å": 0.28, "wavenumbers_cm-1": "490i 184 292 369 478 564 660 925 1157 1236 1750 3007", "structure_Å": "C1 0.00 0.00 1.19; H2 -1.68 0.39 1.09; H3 0.06 0.76 1.98; O4 -0.01 -1.25 1.64; Ir(s) 0.59 0.22 -0.72; Si(s) 0.34 -2.10 0.12; Ir(s) -2.01 1.23 -0.32"}}, "notes": ["No barrier was sought between the gas and its adsorbed state."], "run_times": ["a search for a fragment's poses with the learned potential PET-MAD (100 atoms): 304 s on 16 vCPUs (Intel Xeon).", "a search for a step's saddles with the learned potential PET-MAD (100 atoms): 404 s on 16 vCPUs (AMD EPYC).", "rev-vdW-DF2 search for a saddle and its ends in our DFT code, with the learned potential PET-MAD choosing the steps (100 atoms): 805 s on 16 vCPUs (AMD EPYC).", "rev-vdW-DF2 relaxation of a slab in our DFT code (96 atoms): 55 s on 16 vCPUs (AMD EPYC).", "rev-vdW-DF2 single point on a slab in our DFT code, with a search for lower electronic states, 3 runs (96 to 100 atoms): 24 to 241 s each on 16 vCPUs (AMD EPYC).", "r²SCAN+rVV10 single point on a slab in our DFT code, with a search for lower electronic states, 2 runs (96 to 100 atoms): 126 to 180 s each on 16 vCPUs (AMD EPYC, Intel Xeon).", "optB88-vdW single point on a slab in our DFT code, with a search for lower electronic states, 2 runs (96 to 100 atoms): 24 to 78 s each on 16 vCPUs (AMD EPYC, Intel Xeon).", "RPBE single point on a slab in our DFT code, with a search for lower electronic states, 2 runs (96 to 100 atoms): 22 to 79 s each on 16 vCPUs (AMD EPYC, Intel Xeon).", "searches for saddles and their ends with a learned potential, and not DFT (100 atoms): 17 s on one shared H100.", "rev-vdW-DF2 force constants of an adsorbate by finite differences in our DFT code (100 atoms): 2,233 s on 16 vCPUs (Intel Xeon)."]}